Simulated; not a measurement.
{"what": "The passage of one V atom through graphene with a six-atom hole (one ring) whose 6 rim atoms are replaced by O.", "series": ["Metals through graphene with a six-atom hole (one ring) whose 6 rim atoms are replaced by O (the metal changes)", "V through openings in graphene (the opening changes)"], "method": "Plane-wave PAW DFT in our DFT code, with a smooth cutoff about 540 eV, Gaussian smearing of 0.05 eV, a dipole correction and a search for lower electronic states at each minimum and top. Structures, and every value that names no other method, are from r²SCAN+rVV10 on a shifted 2×2 k-mesh, at its own lattice constant. The values of HSE06+rVV10, rev-vdW-DF2, RPBE are single points at those structures, and not their own minima or saddles. HSE06's rVV10 has our DFT code's own fitted damping. RPBE has no dispersion. Each value under energies includes the change that r²SCAN+rVV10 gave on a shifted 4×4 k-mesh. The periodic cell is neutral, with one guest, and the sheet free-standing, with no substrate, metal film or field. Energies are static, with no zero-point or thermal terms, and with collinear spin and no spin–orbit coupling.", "search": "The learned potential PET-MAD-S 1.6 proposed the structures: it dropped the atom on up to ten spots of each face (or of one, where they're alike) and put it at 16 random places in the sheet, all within 3.4 Å of the defect's middle, and relaxed 6 ways through, of which 2 had their minima relaxed in DFT. The minima and tops given here were then relaxed in r²SCAN+rVV10, with every atom free and the cell fixed, the tops by a climbing elastic band. The atom was also dropped into the widest channel, and straight over the potential's best landing, in r²SCAN+rVV10 itself. The path is the lowest over all those hops, which may be joined through copies by symmetry. Hops that looked far lower than the highest weren't climbed. No path was tried on which the atom stays behind in place of one of the sheet's, so a lower route may exist.", "lab_check": "The barriers are unchecked, as we found no measured one for a metal's passage through a known opening. Against related measurements, mostly on supported sheets or bulk crystals, r²SCAN+rVV10 missed two of our marks. Taking a top under the free atom's energy plus 0.3 eV as passable, it gave 4 of 5 reported outcomes (3 of them inferred with DFT's help), but not the only one that was blocked, Au at bilayer silica. For K on graphene it gave a binding 46% (0.46 eV) stronger, and a height just over 7% lower, than those on graphite, against marks of 25% and 7%. It met our marks on 6 bond lengths in graphene's holes (1.2% off on average; 4 are EXAFS fits of N-doped carbon powders) and on adatoms' sites and magnetism (5 of 6 right, but not Co's site).", "known_errors": "The search can miss a lower path or minimum. A second one, with other random starts and twice the effort, moved 5 of 58 random cases' barriers by over 0.1 eV: one down by 0.4 eV (53%), and four up by 8 to 14%. Another learned potential led DFT to a barrier over 0.1 eV lower in 2 of 27 (by 4 to 5%), and to such a deeper minimum in 1 of 28 (by 7% of its binding). Cells about twice as large moved 10 barriers by 0.05 eV on average (1.5% of their mean, but 45% of the smallest), and their binding energies by up to 7%, though the cases that depend most on the k-mesh weren't among them. In 4 cases VASP, on the same structures, differed by up to 0.02 eV in the barrier (at most 8%) and up to 0.13 eV in the binding energy (29% of that one).", "definitions": "A minimum counts if the guest has pulled none of the sheet's atoms from its place and lies within 4.2 Å of the defect's axis, or else only where no other was found. A landing is the lowest such one that an atom dropped from that side relaxed into, which can lie within the sheet, or at which the proposed paths stopped at over 0.5 Å from the middle on that side, if the way from there has the same top. A barrier is the path's top over that landing, so it leaves out the energy to get away again afterwards. The binding energy is the free atom's and the empty sheet's, less that of the deepest minimum that counts, which needn't lie on the path. A height is over the sheet's middle plane, as that lies about the atom. The solid metal is bcc V.", "empty_sheet": {"cell": "C60O6", "unstrained_lattice_constant_A": 2.455, "faces_are_alike": true, "widest_straight_channel_radius_to_the_nuclei_A": 2.83, "buckling_A": 0.0, "cell_moment_muB": {"r²SCAN+rVV10": 0.0, "HSE06+rVV10": 0.0, "rev-vdW-DF2": 0.0, "RPBE": 0.0}, "work_function_of_the_upper_face_eV": 4.06, "about": "This is the lowest form that was found from starts near the plain cut. One whose atoms have hopped to other sites could be lower.", "largest_move_as_the_opening_relaxed_A": 0.04}, "free_atom_moment_muB": {"r²SCAN+rVV10": 5.0, "HSE06+rVV10": 5.0, "rev-vdW-DF2": 5.0, "RPBE": 5.0}, "outcome": "From above the atom relaxes as far as it does from below, so no barrier was found on the way in. What holds it back is the depth of its minimum. In r²SCAN+rVV10 the opening holds the atom 2.0 eV more tightly than the perfect sheet does, so getting away costs more than passing.", "energies": {"barrier_from_above_eV": {"r²SCAN+rVV10": 0.0}, "binding_energy_eV": {"r²SCAN+rVV10": 3.05, "HSE06+rVV10": 2.33, "rev-vdW-DF2": 3.33, "RPBE": 2.59}, "deepest_minimum_over_the_solid_metal_eV": {"r²SCAN+rVV10": 1.86}, "deepest_minimum_over_an_adatom_on_the_perfect_sheet_eV": {"r²SCAN+rVV10": -1.97, "HSE06+rVV10": -1.57, "rev-vdW-DF2": -2.06, "RPBE": -1.93}}, "agreement": {"binding_energy": "The 4 functionals span 1.00 eV (33% of r²SCAN+rVV10's value), and agree on the sign."}, "landing_from_above": {"height_A": 0.0, "nearest_neighbours_A": {"O": [2.17, 2.17]}, "guest_hirshfeld_moment_muB": 3.77, "guest_bader_charge_e": 0.92, "largest_move_of_a_sheet_atom_A": 0.03, "cell_moment_muB": {"r²SCAN+rVV10": 3.83, "HSE06+rVV10": 4.0, "rev-vdW-DF2": 3.86, "RPBE": 3.85}, "work_function_of_the_upper_face_eV": 3.24}, "deepest_minimum": {"height_A": 0.26, "nearest_neighbours_A": {"O": [1.8, 1.8], "C": [1.91, 1.91]}, "guest_hirshfeld_moment_muB": 1.12, "guest_bader_charge_e": 1.68, "sheet_bonds_opened": ["C–O from 1.39 to 2.49 Å", "C–O from 1.39 to 2.49 Å"], "largest_move_of_a_sheet_atom_A": 1.02, "cell_moment_muB": {"r²SCAN+rVV10": 1.0, "HSE06+rVV10": 1.0, "rev-vdW-DF2": 1.0, "RPBE": 1.0}, "work_function_of_the_upper_face_eV": 4.27}, "structures": {"about": "Cartesian positions in Å, from r²SCAN+rVV10, of the guest and of 24 of the sheet's atoms about its way.", "cell": [[14.728, 0.0, 0.0], [-7.364, 12.755, 0.0], [0.0, 0.0, 14.0]], "empty": ["C -1.21 3.51 0.00", "O 0.00 2.83 0.00", "C 2.43 -2.80 0.00", "C 3.66 -3.53 0.00", "O 2.45 -1.41 0.00", "O 2.45 1.41 0.00", "C 3.64 0.70 0.00", "C 1.21 3.51 0.00", "C 2.43 2.80 0.00", "C 3.64 -0.70 0.00", "C -3.66 -3.53 0.00", "C -4.89 -1.40 0.00", "C -4.89 1.40 0.00", "C -3.64 0.70 0.00", "C -1.23 -4.93 0.00", "C -2.43 -2.80 0.00", "C -1.21 -3.51 0.00", "C -3.64 -0.70 0.00", "O -2.45 -1.41 0.00", "O -2.45 1.41 0.00", "C -2.43 2.80 0.00", "C 1.23 -4.93 0.00", "O 0.00 -2.83 0.00", "C 1.21 -3.51 0.00"], "landing_from_above": ["V -0.38 -0.66 0.00", "C -1.21 3.51 0.00", "O 0.00 2.82 0.00", "C 2.43 -2.80 0.00", "C 3.66 -3.53 0.00", "O 2.43 -1.40 0.00", "O 2.44 1.41 0.00", "C 3.65 0.71 0.00", "C 1.22 3.51 0.00", "C 2.43 2.81 0.00", "C 3.65 -0.69 0.00", "C -3.67 -3.54 0.00", "C -4.89 -1.41 0.00", "C -4.89 1.41 0.00", "C -3.65 0.71 0.00", "C -1.23 -4.95 0.00", "C -2.44 -2.83 0.00", "C -1.24 -3.53 0.00", "C -3.66 -0.69 0.00", "O -2.42 -1.41 0.00", "O -2.43 1.40 0.00", "C -2.42 2.81 0.00", "C 1.23 -4.93 0.00", "O -0.01 -2.80 0.00", "C 1.23 -3.51 0.00"], "deepest_minimum": ["V -2.22 0.00 0.43", "C -1.16 3.61 -0.14", "O 0.03 2.90 -0.18", "C 2.43 -2.83 -0.11", "C 3.66 -3.54 -0.08", "O 2.41 -1.43 -0.11", "O 2.41 1.43 -0.12", "C 3.60 0.71 -0.06", "C 1.23 3.56 -0.13", "C 2.43 2.83 -0.11", "C 3.60 -0.71 -0.06", "C -3.63 -3.49 -0.02", "C -5.00 -1.44 0.53", "C -5.00 1.44 0.53", "C -3.92 0.67 0.98", "C -1.19 -5.00 -0.10", "C -2.34 -2.85 -0.19", "C -1.16 -3.61 -0.14", "C -3.92 -0.67 0.98", "O -2.09 -1.57 -0.45", "O -2.09 1.57 -0.45", "C -2.34 2.85 -0.19", "C 1.25 -4.98 -0.11", "O 0.03 -2.90 -0.18", "C 1.23 -3.56 -0.13"]}, "run_times": ["relaxation with r²SCAN+rVV10 in our DFT code (2 atoms): 4 s on 8 vCPUs (AMD EPYC).", "starting structures, relaxed by the learned potential PET-MAD-S 1.6 (66 atoms): 47 s on 4 vCPUs (AMD EPYC).", "r²SCAN+rVV10 relaxations in our DFT code, with searches for lower electronic states, 10 runs (66 to 67 atoms): 65 to 929 s each on 16 vCPUs (AMD EPYC, Intel Xeon).", "a search for resting places and paths, by the learned potential PET-MAD-S 1.6 (67 atoms): 1,140 s on 8 vCPUs (AMD EPYC).", "single points in our DFT code, with searches for lower electronic states, by r²SCAN+rVV10, rev-vdW-DF2, RPBE, 4 runs (1 to 67 atoms): 98 to 615 s each on 16 vCPUs (AMD EPYC, AMD EPYC 9755, Intel Xeon).", "HSE06+rVV10 single point in our DFT code, started from r²SCAN+rVV10's, with searches for lower electronic states, 2 runs (67 atoms): 704 to 1,177 s each on 16 vCPUs (AMD EPYC, Intel Xeon).", "HSE06+rVV10 single point in our DFT code, started from r²SCAN+rVV10's, with searches for lower electronic states, 2 runs (1 to 66 atoms): 18 to 24 s each on one H200.", "r²SCAN+rVV10 relaxation of the solid metal in our DFT code (1 atoms): 16 s on 8 vCPUs (AMD EPYC)."]}